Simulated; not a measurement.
{"formula": "KCu2H3S2O10", "space_group": "C2/m", "property": "a calculation that gave no result", "of": {"calculation": "magnetocrystalline anisotropy", "settings": {"functional": "r2SCAN", "self-consistent": false}}, "method": {"name": "magnetocrystalline anisotropy, for the crystal as relaxed in r²SCAN+U (U = 3 eV on Cu)", "program": "dft"}, "notes": ["The remaining notes are on the crystal's structure and ground state.", "In our tests on ten oxides and oxychlorides of divalent Cu, the gap in r²SCAN with a U missed measured ones by 0.4 eV on average, and was from 1.0 too narrow to 0.4 too wide.", "r²SCAN+U can choose the wrong magnetic order, or give one to a crystal that really has none."], "structure": {"cell": {"a": 8.933, "b": 6.257, "c": 7.679, "beta": 117.8}, "sites": [["K", "2a", 0, 0, 0], ["Cu", "4f", 0.25, 0.25, 0.5], ["H", "2c", 0, 0, 0.5], ["H", "4i", 0.2007, 0, 0.7159], ["S", "4i", 0.4206, 0, 0.212], ["O", "4i", 0.153, 0, 0.5725], ["O", "4i", 0.3135, 0, 1], ["O", "4i", 0.3167, 0, 0.3163], ["O", "8j", 0.03, 0.3044, 0.2702]], "relaxed_in": "r²SCAN+U (U = 3 eV on Cu)", "starting_structure": "a calculated one from the Materials Cloud three-dimensional crystals database, as copied in the data set Massive Atomic Diversity"}, "ground_state": {"method": "r²SCAN+U", "program": "dft", "energy_above_hull_meV_per_atom": 0, "magnetic_order": "antiferromagnetic"}, "notes_on_the_results": {"notes": ["The anisotropy is not settled, since second variation couldn't be solved, and self-consistent runs alone aren't made for an order of so low a symmetry. The finest k-mesh has 60 points, with a smearing of 0.05 eV."]}, "run_times": {"this_calculation": ["r²SCAN single point with force-theorem magnetic anisotropy, stopped by an error (18 atoms, 60 k-points, spin-polarised): 32 s on 16 vCPUs (AMD EPYC).", "r²SCAN single point (18 atoms, 60 k-points, spin-polarised): 14 s on 16 vCPUs (AMD EPYC).", "pymatgen, Ewald sums of magnetic dipoles: 1 s on 4 vCPUs (Intel Xeon).", "Together these used 12 vCPU-minutes."]}}